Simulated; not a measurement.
{"formula": "RbSeH", "space_group": "P2_1/m", "property": "relaxed structure and formation energy", "method": {"name": "r²SCAN+rVV10", "program": "dft", "known_error": "On compounds with a large volume per atom in our tests, it missed measured formation enthalpies by 0.06 eV per atom and volumes by 1.7% on average. Its competing phases and elements may have used any of our builds. Put on one zero, their energies agreed within 0.13 meV per atom in nine of ten, but about one magnetic run in fifty ended in another state."}, "notes": ["A learned potential took the relaxation's first steps, and DFT finished it. No distortion of lower symmetry was looked for, except any that an order of spins or orbitals brings, so the crystal may be unstable against one.", "The hull is built from a list of measured and predicted phases of these elements, in the same method. Most of those were relaxed by a learned potential and then loosely by DFT, which in a few left the potential's cell as it was.", "The formation energy leaves out zero-point energy, which matters with so much hydrogen.", "The formation energy is relative to bcc Rb, H₂ molecules and trigonal Se.", "The gap in r²SCAN+rVV10 is typically 20 to 30% too narrow, by our tests."], "structure": {"cell": {"a": 4.576, "b": 5.372, "c": 7.053, "beta": 102.83}, "sites": [["Rb", "2e", 0.2475, 0.25, 0.2557], ["H", "2e", 0.5398, 0.25, 0.8918], ["Se", "2e", 0.248, 0.25, 0.7527]], "relaxed_in": "r²SCAN+rVV10", "before_relaxation": {"source": "a calculated one, made by putting other elements into a structure from the Materials Project or the Crystallography Open Database and relaxing it with the learned potential PET-OMat", "space_group": "P2_1/m", "cell": {"a": 4.81, "b": 5.423, "c": 7.238, "beta": 101.78}, "sites": [["Rb", "2e", 0.2443, 0.25, 0.2568], ["H", "2e", 0.5178, 0.25, 0.8961], ["Se", "2e", 0.2494, 0.25, 0.7517]]}}, "values": {"formation_energy_eV_per_atom": -0.826, "energy_above_hull_meV_per_atom": 14, "cohesive_energy_eV_per_atom": 2.78, "band_gap_eV": 3.12, "gap_is_direct": true, "least_direct_gap_eV": 3.12, "density_g_per_cm3": 3.25, "volume_Å3_per_atom": 28.18, "magnetic_order": "none", "dimensions_of_bonding": 3, "is_polar": false, "nearest_neighbours_Å": {"H–Se": 1.47, "Rb–Se": 3.5}, "neighbours": {"Rb": "6 Se (1 at 3.50, 2 at 3.51 and 3 at 3.55 Å) [RbSe₆ octahedron, angles 81 to 100°]", "H": "1 Se at 1.47 Å, facing 1 Se at 3.59 Å (Se–H···Se 124°, beyond van der Waals contact)", "Se": "1 H at 1.47 Å and 6 Rb (1 at 3.50, 2 at 3.51 and 3 at 3.55 Å)"}, "lowest_mixture_of_other_formulas": [{"formula": "Rb2Se2", "space_group": "Pbam", "share_of_atoms": 0.667, "formation_energy_eV_per_atom": -1.117, "structure_is_by_analogy": true}, {"formula": "H2", "space_group": "I4/mmm", "share_of_atoms": 0.333, "formation_energy_eV_per_atom": -0.004, "structure_is_from": "the Materials Project"}], "energy_above_that_mixture_meV_per_atom": -80}, "notes_on_the_results": {"notes": ["The crystal lies 14 meV per atom above another structure of this formula, one from our own calculations in space group I4/m. That structure has a formation energy of −0.840 eV per atom and 24.4 Å³ per atom, and is listed with 12 atoms in its primitive cell. On its own mesh of k-points, that structure's gap is 3.3 eV in r²SCAN+rVV10.", "The relaxed crystal is itself among the listed phases, one built by analogy with a form of RbHS.", "No moments survive from a start with parallel spins.", "The band gap is direct, at Γ."]}, "run_times": {"relaxation_and_ground_state": ["The learned potential PET-MAD, first guess at the structure, which DFT may not use (6 atoms): 19 s on 4 vCPUs (AMD EPYC).", "r²SCAN+rVV10 single point, 2 runs (6 atoms): 7 s (240 k-points) and 8 s (60 k-points, spin-polarised) on 4 vCPUs.", "r²SCAN+rVV10 relaxation (6 atoms, 60 k-points, 7 steps): 10 s on 4 vCPUs (AMD EPYC 9R14).", "r²SCAN+rVV10 single point with band energies, 2 runs (6 atoms, 60 k-points): 7 s (bands at 5 k-points) and 9 s (bands at 134 k-points) on 4 vCPUs.", "Together these used 4.0 vCPU-minutes."]}}